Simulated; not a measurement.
{"formula": "FeCo4Ni8", "space_group": "C2/m", "property": "magnetic moments under pressure", "method": {"name": "r²SCAN, from cells of slightly less and more volume with the shape and atoms relaxed, at 0 K", "program": "dft", "known_error": "In our tests of r²SCAN on three strongly magnetic metals, the net moment's fall with pressure was within 12% of the measured one in two of them, but three times too small in YFe₂, and in 29 crystals whose d ln m/d ln V was 1 or more, another meta-GGA found no magnetic order in half, and typically differed by a factor of two in the rest."}, "notes": ["The remaining notes are on the crystal's structure and ground state.", "r²SCAN puts the magnetic metals Cr, Fe and Co too low in energy beside many of their compounds, so one that has been made can seem unstable, most of all where that element is among its competing phases.", "r²SCAN can give a metal moments that are too large, or that the real one lacks, and can choose the wrong order."], "structure": {"cell": {"a": 7.854, "b": 3.466, "c": 10.232, "beta": 94.63}, "sites": [["Fe", "2a", 0, 0, 0], ["Co", "4i", 0.1571, 0, 0.5377], ["Co", "4i", 0.3857, 0, 0.845], ["Ni", "4i", 0.0814, 0, 0.769], ["Ni", "4i", 0.2276, 0, 0.3086], ["Ni", "4i", 0.3061, 0, 0.078], ["Ni", "4i", 0.4635, 0, 0.6151]], "relaxed_in": "r²SCAN", "starting_structure": "a calculated one from the Alexandria database"}, "values": {"log_moment_slope_with_log_volume": 0.52, "hydrostatic_bulk_modulus_GPa": 215}, "ground_state": {"method": "r²SCAN", "program": "dft", "energy_above_hull_meV_per_atom": 35, "magnetic_order": "ferromagnetic"}, "notes_on_the_results": {"notes": ["With 2% less and more volume (steps of 0.02 in ln V), and the shape and atoms relaxed, in the same magnetic order, the pressure changes by +4.51 and −4.10 GPa, which is a bulk modulus of 215 GPa. Each 1% of volume changes a by 0.32%, b by 0.33% and c by 0.34%, and the angles too.", "The integral of the spin density's size, which is 1.45 μB per atom, changes by −1.06% when squeezed and by +1.01% when stretched, so d ln m/d ln V is 0.52. The net moment changes by −0.134 and +0.125 μB per formula unit."]}, "run_times": {"this_property": ["r²SCAN relaxation in a fixed cell, 9 runs (13 atoms, 768 k-points, spin-polarised): from 84 s (2 steps) to 3.0 min (4 steps) on 16 vCPUs (Intel Xeon), summing to 17 min."]}}